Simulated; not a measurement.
{"formula": "MoB2", "space_group": "P6/mmm", "property": "optical response and colour of a metal", "method": {"name": "r²SCAN", "program": "dft", "known_error": "In our tests on 21 metals, its reflectance near 633 nm missed the measured one by 4 percentage points in the median, but by 19 to 28 in copper, TiN and AuAl₂, and in an earlier test by 38 in VN."}, "notes": ["The spectrum is that of independent particles, without local fields or spin–orbit coupling. The free electrons' damping isn't calculated, but taken as 0.1 eV. The transitions between bands are smeared by 0.1 eV, and their lifetimes, which would smooth peaks and dips, are left out.", "A reflectance is a flat surface's at normal incidence, and the colour is that of its mirror reflection in daylight. They and ε are means over polarisations. The film is free-standing and has that mean ε, and the sunlight is AM1.5G. The sphere is far smaller than the wavelength, and a value for a range is a mean over photon energy.", "The lowest plasmon is taken as the first energy at which ε₁ rises through zero with an ε₂ under 2, or under 5 if that zero is sharp.", "The remaining notes are on the crystal's structure and ground state.", "A real form can lie above another if it is made at high pressure or temperature. DFT can also misrank two forms, as r²SCAN puts rutile above anatase, and hcp Co above bcc."], "structure": {"cell": {"a": 3.017, "c": 3.324}, "sites": [["Mo", "1a", 0, 0, 0], ["B", "2d", "1/3", "2/3", 0.5]], "relaxed_in": "r²SCAN", "starting_structure": "a calculated one from the Materials Project"}, "values": {"unscreened_plasma_energy_of_free_electrons_eV": 8.41, "least_unscreened_plasma_energy_over_polarisations_eV": 8.06, "polarisation_of_plasmon_and_onset": "along c", "lowest_plasmon_eV": null, "interband_onset_eV": null, "reflectance_percent": {"450 nm": 69, "550 nm": 77, "633 nm": 77, "650 nm": 77}, "permittivity_at_633_nm": {"ε1": -26, "ε2": 29}, "interband_ε2": {"0.5 eV": 41, "0.75 eV": 65, "1 eV": 44, "1.25 eV": 41, "1.5 eV": 38, "2 eV": 26, "3 eV": 9.9, "5 eV": 6.7}, "plasmonic_quality_−ε1/ε2_at_633_nm": 0.92, "colour_CIELAB": {"L*": 90, "a*": -2, "b*": 5, "C*": 5}, "sunlight_absorbed_by_an_opaque_piece_percent": 22, "daylight_through_a_10_nm_film_percent": 15, "width_of_hyperbolic_range_eV": 0.0, "absorption_of_a_small_sphere_in_water_um2_per_um3": {"400 to 700 nm": 11, "700 to 1350 nm": 2.5}, "mean_interband_ε2_from_800_to_2500_nm": 47}, "ground_state": {"method": "r²SCAN", "program": "dft", "energy_above_hull_meV_per_atom": 178, "magnetic_order": "none"}, "notes_on_the_results": {"notes": ["The free electrons' plasma energy is 8.41 eV (8.1 across c and 9.1 along c). The plasmon is given for light polarised along c, where the crystal conducts best. That polarisation's ε₁ first rises through zero at 4.44 eV, but with an ε₂ of 4.2 that is too damped to count as a plasmon. With such a loss a zero counts only if its width is under a fifth of its energy, and this one's is 0.96 eV. That polarisation has no plasmon up to 24 eV.", "Up to 8 eV, the mean ε₂ of the transitions between bands has local peaks of 64 at 0.8 eV and 11 at 6.4 eV. For light polarised along c, the ε₂ of the transitions between bands is already over 1 at 0.3 eV, the lowest energy that is looked at, so no onset is given.", "At 633 nm, depending on the polarisation, it reflects 75% across c and 81% along c, a contrast of 6 points.", "Between 0.5 and 5 eV, a small sphere of it in water absorbs with its most prominent peak at 3.66 eV, where its cross-section for each volume is 84 μm² per μm³ and ε is −2.9 + 3.8i for the polarisation that absorbs most. The sphere's plasmon needs ε₁ near −3.5 and a small ε₂.", "From 7.05 eV to 8 eV, the highest that is looked at, ε₁ is negative for one polarisation and positive for another, and that is the widest of several such stretches. But to count as hyperbolic it has to be larger in size than ε₂ in both, and no such range is 0.05 eV wide. Within that stretch it comes nearest at 7.20 eV, where ε is 1.3 + 9.1i across c and −1.6 + 11i along c.", "The remaining notes are on the crystal's structure and ground state.", "The crystal lies 178 meV per atom above another structure of this formula, one from the Materials Project in space group R-3m."]}, "run_times": {"this_property": ["r²SCAN single point with independent-particle optics (3 atoms, 2,548 k-points, 16 empty bands): 2.9 min on 4 vCPUs (AMD EPYC)."]}}